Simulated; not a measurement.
{"formula": "Nb4SiC2", "space_group": "Cmcm", "property": "plasma frequency and Fermi velocity", "method": {"name": "r²SCAN", "program": "The DFT code and BoltzTraP2 26.3.1", "known_error": "In our tests on 28 metals, its plasma frequencies missed the measured ones by 13% in the median and were mostly too high, most of all in the magnets Fe and FeSn, at 1.7 and 2.6 times the measured."}, "notes": ["BoltzTraP2 interpolated the bands from 207 irreducible k-points. The sums over the Fermi surface are at 300 K, without spin–orbit coupling. The plasma frequency is Drude's, unscreened. All electrons are taken to have one mean free path λ, which isn't calculated. Correlations that make electrons heavier are left out."], "values": {"plasma_frequency_eV": 2.88, "rms_fermi_velocity_1e5_m_per_s": 3.48, "resistivity_times_mean_free_path_1e-16_ohm_m2": 22.3, "lowest_plasma_frequency_eV": 2.69, "highest_plasma_frequency_eV": 3.08, "resistivity_times_mean_free_path_along_best_axis_1e-16_ohm_m2": 20.0, "resistivity_times_mean_free_path_along_worst_axis_1e-16_ohm_m2": 26.2}, "structure": {"cell": {"a": 3.301, "b": 10.445, "c": 11.081}, "sites": [["Nb", "4a", 0, 0, 0], ["Nb", "4c", 0, 0.4251, 0.25], ["Nb", "8f", 0, 0.2672, 0.6099], ["Si", "4c", 0, 0.1071, 0.25], ["C", "8f", 0, 0.3632, 0.0622]], "relaxed_in": "r²SCAN", "starting_structure": "a calculated one from the Alexandria database"}, "ground_state": {"method": "r²SCAN", "program": "dft", "energy_above_hull_meV_per_atom": 51, "magnetic_order": "none"}, "notes_on_the_results": {"notes": ["The plasma frequency is 3.08 eV along a, 2.86 along c and 2.69 along b, with a root mean square of 2.88. On their own k-mesh, these sums have 0.36 states per eV and atom at the Fermi level.", "The resistivity times λ is 20.0 × 10⁻¹⁶ Ω m² along a, 21.4 along c and 26.2 along b, with a harmonic mean of 22.3."]}, "run_times": {"this_property": ["r²SCAN single point with band energies, 3 runs (14 atoms, 240 k-points): from 11 s (bands at 96 k-points) to 14 s (bands at 320 k-points) on 16 vCPUs (AMD EPYC), summing to 38 s.", "BoltzTraP2, band interpolation and Boltzmann transport, 2 runs (14 atoms, 7 bands): 3 s (96 irreducible k-points) and 3 s (207 irreducible k-points) on 4 vCPUs (AMD EPYC).", "Together these used 11 vCPU-minutes."]}}